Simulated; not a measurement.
{"formula": "AgCuAl2Te4", "space_group": "I-4", "property": "band gap", "method": {"name": "HSE06, without phonons or spin–orbit coupling, but for the values that name the coupling", "program": "dft", "known_error": "In our tests on 80 compounds of Cu or Ag, HSE06 missed the measured gap by 0.35 eV on average, and was usually too narrow."}, "notes": ["The change that spin–orbit coupling makes to the gap is from HSE06 made self-consistent with it."], "values": {"band_gap_eV": 2.13, "gap_type": "direct", "valence_top_at": "Γ", "conduction_bottom_at": "Γ", "least_direct_gap_eV": 2.13, "band_gap_with_spin_orbit_eV": 1.91, "least_direct_gap_with_spin_orbit_eV": 1.91}, "structure": {"cell": {"a": 6.161, "c": 12.047}, "sites": [["Ag", "2a", 0, 0, 0], ["Cu", "2c", 0, 0.5, 0.25], ["Al", "2b", 0, 0, 0.5], ["Al", "2d", 0, 0.5, 0.75], ["Te", "8g", 0.2372, 0.2445, 0.3693]], "relaxed_in": "r²SCAN+rVV10", "starting_structure": "a calculated one from the Open Quantum Materials Database"}, "ground_state": {"method": "r²SCAN+rVV10", "program": "dft", "energy_above_hull_meV_per_atom": 7, "band_gap_eV": 1.59, "band_gap_with_spin_orbit_eV": 1.45, "magnetic_order": "none"}, "run_times": {"this_property": ["HSE06 single point with band energies (8 atoms, 4×4×4 k-mesh, bands at 2 k-points): 2.2 min on 16 vCPUs (AMD EPYC).", "HSE06 single point (8 atoms, 16 k-points): 10 s on 16 vCPUs (AMD EPYC).", "HSE06+SOC single point (8 atoms, 16 k-points): 66 s on 16 vCPUs (Intel Xeon).", "Together these used 55 vCPU-minutes."]}}